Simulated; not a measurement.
{"formula": "AgZn(SO4)2", "space_group": "C2/m", "property": "orbital make-up of the electronic states", "method": {"name": "r²SCAN, with Löwdin's projections of the states", "program": "our DFT code", "known_error": "In our tests on 61 crystals, our DFT code and VASP agreed within 0.05 eV on a centre and 1 point on a share nine times in ten, but another choice of orbitals often changes a share by 10 to 60% of itself, and typically moves a centre by 0.1 eV, or by 0.3 for an early metal's d and 0.7 for a metal's p."}, "notes": ["Our DFT code projects the states on free atoms' orbitals, made orthogonal by Löwdin's method, and our own script averages over energy, so counts and shares are approximate.", "A shell's centre is the mean energy of the middle 80% of its filled states, over all its element's atoms, and its marks are the means around their 10% and 90% points. Its count includes its share of the bonds, so a formally empty shell has one too.", "What a shell has below the lowest energy that is counted, as in the 2s bands of N, O and F, is left out, so its count can be short.", "In our tests against measurement (in arXiv:1505.05245 and arXiv:2007.11150), r²SCAN put the d states of Zn and Cd 1.6 to 3.2 eV too high.", "Energies are from the valence-band top, and states are counted down to −12 eV, or −17 for Zn 3d. A shell may have gaps between its marks, so its centre is a mean and needn't be a level. Weight in a distant band can pull a mark far out, and the centre too.", "The shares of the highest filled and the lowest empty state are means over any states that are degenerate with them. Those within 0.3 eV can differ, since a flatter band nearby can outweigh that state.", "The rest of the states lies in shells that aren't named, such as most elements' outer s, or in no orbital, as between the atoms. Most metals' empty p shells aren't projected on, so their neighbours' counts and shares take in part of that weight.", "The remaining notes are on the crystal's structure and ground state.", "r²SCAN can choose the wrong magnetic order, or give one to a crystal that really has none."], "caution": "The crystal's structure or ground state is in some doubt; see the notes after the results.", "values": {"filled_shells": {"Ag 4d": {"electrons_per_atom": 9.4, "centre_eV": -2.66, "lower_mark_eV": -4.8, "upper_mark_eV": -1.0}, "Zn 3d": {"electrons_per_atom": 10.0, "centre_eV": -4.46, "lower_mark_eV": -5.8, "upper_mark_eV": -2.6}, "S 3p": {"electrons_per_atom": 1.2, "centre_eV": -6.81, "lower_mark_eV": -7.9, "upper_mark_eV": -3.6}, "O 2p": {"electrons_per_atom": 4.9, "centre_eV": -3.67, "lower_mark_eV": -7.9, "upper_mark_eV": -0.9}}, "shares_within_0.3_eV_of_the_valence_band_top_percent": {"O 2p": 72, "Ag 4d": 24, "Zn 3d": 2, "the rest": 2}, "shares_within_0.3_eV_of_the_conduction_band_bottom_percent": {"Ag 4d": 47, "O 2p": 46, "S 3p": 1, "Zn 3d": 1, "the rest": 5}, "shares_of_the_highest_filled_state_percent": {"O 2p": 77, "Ag 4d": 20, "Zn 3d": 2, "the rest": 1}, "shares_of_the_lowest_empty_state_percent": {"Ag 4d": 52, "O 2p": 40, "S 3p": 1, "the rest": 6}}, "structure": {"cell": {"a": 8.066, "b": 5.295, "c": 6.884, "beta": 92.79}, "sites": [["Ag", "2a", 0, 0, 0], ["Zn", "2c", 0, 0, 0.5], ["S", "4i", 0.3478, 0, 0.2678], ["O", "4i", 0.2392, 0, 0.4307], ["O", "4i", 0.2575, 0, 0.075], ["O", "8j", 0.0443, 0.2711, 0.7226]], "relaxed_in": "r²SCAN", "starting_structure": "a calculated one, made by putting other elements into a structure from the Materials Project or the Crystallography Open Database and relaxing it with the learned potential PET-OMat"}, "ground_state": {"method": "r²SCAN", "program": "our DFT code", "energy_above_hull_meV_per_atom": 7, "magnetic_order": "antiferromagnetic"}, "notes_on_the_results": {"notes": ["The remaining notes are on the crystal's structure and ground state.", "Without a U, the gap in r²SCAN of a compound with moments on an open d shell can be several times too narrow."]}, "run_times": {"this_property": ["Our DFT code, r²SCAN single point with density of states (24 atoms, 120 k-points, 672-point k-mesh for the density of states, spin-polarised): 90 s on 16 vCPUs (AMD EPYC)."]}}